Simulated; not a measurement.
{"formula": "V6Al2Sn", "space_group": "C2/m", "property": "magnetic ordering temperature, exchange couplings and magnons", "method": {"name": "r²SCAN linear response, with a classical Monte Carlo", "program": "The DFT code and UppASD 6.0.2"}, "notes": ["The spins are turned slightly, with all the electrons free to relax, and the energy is mapped on E = −Σ J e·e over pairs of unit vectors, so a positive J favours parallel spins.", "The Curie–Weiss temperature is much rougher than an ordering temperature, and can have the wrong sign where couplings compete.", "A coupling's neighbours are the number of such pairs that an atom of its first site has, on average.", "An element's sites are numbered as they come in the structure.", "The values leave out spin–orbit coupling.", "The remaining notes are on the crystal's structure and ground state.", "r²SCAN can give a metal moments that are too large, or that the real one lacks, and can choose the wrong order."], "caution": "Some of these results are doubtful; see the notes after them.", "structure": {"cell": {"a": 12.716, "b": 3.294, "c": 6.821, "beta": 110.14}, "sites": [["V", "4i", 0.1172, 0, 0.6901], ["V", "4i", 0.229, 0, 0.3357], ["V", "4i", 0.3296, 0, 0.9979], ["Al", "4i", 0.4367, 0, 0.6331], ["Sn", "2a", 0, 0, 0]], "relaxed_in": "r²SCAN", "starting_structure": "a calculated one from the Alexandria database"}, "values": {"neel_temperature_K": 428, "mean_field_temperature_K": 697, "curie_weiss_temperature_K": -1340, "model_keeps_the_order": true, "magnon_bandwidth_meV": 425, "fastest_magnon_speed_km_per_s": 110, "mean_spins_with_what_they_induce_μB": {"V1": 1.25, "V2": 1.19, "V3": 1.01}, "chief_couplings": [{"pair": "V1–V3", "distance_Å": 2.59, "neighbours": 2, "spins": "opposed", "J_meV": -43.5}, {"pair": "V1–V3", "distance_Å": 2.79, "neighbours": 1, "spins": "parallel", "J_meV": -24.3}, {"pair": "V1–V2", "distance_Å": 2.61, "neighbours": 2, "spins": "opposed", "J_meV": -47.8}, {"pair": "V3–V3", "distance_Å": 2.62, "neighbours": 2, "spins": "opposed", "J_meV": -30.0}, {"pair": "V2–V2", "distance_Å": 2.68, "neighbours": 2, "spins": "opposed", "J_meV": -36.0}, {"pair": "V2–V2", "distance_Å": 3.29, "neighbours": 2, "spins": "parallel", "J_meV": -26.4}, {"pair": "V2–V3", "distance_Å": 2.7, "neighbours": 2, "spins": "opposed", "J_meV": -38.3}, {"pair": "V2–V3", "distance_Å": 3.0, "neighbours": 1, "spins": "parallel", "J_meV": -28.5}, {"pair": "V1–V1", "distance_Å": 3.21, "neighbours": 1, "spins": "opposed", "J_meV": -50.0}]}, "ground_state": {"method": "r²SCAN", "program": "dft", "energy_above_hull_meV_per_atom": 116, "magnetic_order": "antiferromagnetic"}, "notes_on_the_results": {"notes": ["The state that began with all its spins parallel has lost its moments, and lies 15 meV per spin above this order in r²SCAN, which is far less than parallel spins do in the model. So its spins don't follow the model, and none of these values can be relied on.", "In this calculation it is a metal.", "All of one atom's couplings add up to: V1 +185, V2 +176, V3 +180 meV. In such a sum each counts as positive where it favours this order. The model fades them out between 12 and 24 Å, and each sum is of the faded ones, though the chief couplings are given whole. In the model, parallel spins lie 265 meV per spin above this order, with the structure held.", "In the model this order is stable against every small turn, so no spiral, canting or other order lies lower.", "Pairs with the small moments of V2 and V3 carry 91% of the couplings. Such moments change their size as they turn, which the model leaves out, so the temperatures are rough. Couplings that oppose this order cancel 47% of those that favour it. The Monte Carlo's figure is sensitive to errors in that share.", "The magnons are from linear spin-wave theory without anisotropy. The long waves' speed in the slowest direction couldn't be settled. The higher magnons would be broadened by the electrons' spin flips.", "The response is on a k-mesh of 768 points, with a smearing of 0.1 eV.", "A metal's distant couplings converge slowly. In our test on 142 metals of up to 16 atoms, by the force theorem, a k-mesh 1.5 times as fine, with the couplings faded out by 36 Å, changed the mean-field temperature by a median 1%. It changed those stiffnesses and magnon speeds that we would give as values by a median 3%, and one in ten by over 14%, and it reversed the order's stability against small turns in 9 of the metals."]}, "run_times": {"this_property": ["r²SCAN single point (9 atoms, 108 k-points, spin-polarised, light settings): 41 s on 4 vCPUs (Intel Xeon).", "r²SCAN single point with exchange couplings (9 atoms, 768 k-points, spin-polarised): 36 min on 16 vCPUs (Intel Xeon).", "UppASD, classical Heisenberg Monte Carlo temperature scan with the model's ground state and spin waves (6 spins and 7,783 couplings per cell, supercells of some thousands of spins): 11 min on 4 vCPUs (AMD EPYC).", "Together these used 11 vCPU-hours."]}}